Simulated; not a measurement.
{"formula": "RhSbO4", "space_group": "Cmmm", "property": "relaxed structure and formation energy", "method": {"name": "r²SCAN", "program": "dft", "known_error": "On oxides and halides in our tests, it missed measured formation enthalpies by 0.07 eV per atom and volumes by 1% on average. Its competing phases and elements may have used any of our builds. Put on one zero, their energies agreed within 0.13 meV per atom in nine of ten, but about one magnetic run in fifty ended in another state."}, "notes": ["A learned potential took the relaxation's first steps, and DFT finished it. No distortion of lower symmetry was looked for, except any that an order of spins or orbitals brings, so the crystal may be unstable against one.", "The values with spin–orbit coupling rest on a further run, with no atom moved. All the others leave it out.", "The hull is built from a list of measured and predicted phases of these elements, in the same method. Most of those were relaxed by a learned potential and then loosely by DFT, which in a few left the potential's cell as it was.", "In our tests the cohesive energies of 22 transition metals missed by 0.4 eV per atom on average, and a compound carries its elements' errors in proportion.", "A label such as O1 counts that element's sites, in the structure's order.", "The formation energy is relative to fcc Rh, rhombohedral Sb and O₂ molecules.", "The relaxed crystal is itself among the listed phases, one from the Materials Project.", "Its two gaps alone don't show whether spin–orbit coupling has inverted the bands."], "caution": "Some of these results are doubtful; see the notes after them.", "structure": {"cell": {"a": 6.432, "b": 6.557, "c": 3.167}, "sites": [["Rh", "2a", 0, 0, 0], ["Sb", "2c", 0.5, 0, 0.5], ["O", "4h", 0.1959, 0, 0.5], ["O", "4i", 0, 0.3088, 0]], "relaxed_in": "r²SCAN", "before_relaxation": {"source": "a calculated one from the Alexandria database", "space_group": "Cmmm", "cell": {"a": 6.534, "b": 6.652, "c": 3.213}, "sites": [["Rh", "2a", 0, 0, 0], ["Sb", "2c", 0.5, 0, 0.5], ["O", "4h", 0.1936, 0, 0.5], ["O", "4i", 0, 0.3081, 0]]}}, "values": {"formation_energy_eV_per_atom": -1.27, "energy_above_hull_meV_per_atom": 34, "cohesive_energy_eV_per_atom": 4.5, "band_gap_eV": 0.0, "states_at_fermi_level_per_eV_per_atom": 0.06, "unenhanced_sommerfeld_coefficient_mJ_per_K2_per_mol_of_atoms": 0.13, "density_g_per_cm3": 7.18, "volume_Å3_per_atom": 11.13, "magnetic_order": "none", "formation_energy_with_spin_orbit_eV_per_atom": -1.267, "band_gap_with_spin_orbit_eV": 0.09, "dimensions_of_bonding": 3, "is_polar": false, "nearest_neighbours_Å": {"Sb–O": 1.96, "Rh–O": 2.02}, "neighbours": {"Rh": "6 O at 2.02 Å [RhO₆ octahedron, angles 77 to 103°]", "Sb": "6 O (2 at 1.96 and 4 at 2.02 Å) [SbO₆ octahedron, angles 77 to 103°]", "O1": "1 Sb at 1.96 Å and 2 Rh at 2.02 Å", "O2": "2 Sb at 2.02 Å and 1 Rh at 2.02 Å"}, "shortest_distances_of_other_pairs_Å": {"Rh–Rh": 3.17, "Sb–Sb": 3.17, "Rh–Sb": 3.58}, "lowest_mixture_of_other_formulas": [{"formula": "Rh2SbO6", "space_group": "P4_2/mnm", "share_of_atoms": 0.75, "formation_energy_eV_per_atom": -1.182, "structure_is_from": "Alexandria"}, {"formula": "SbO2", "space_group": "C2/c", "share_of_atoms": 0.25, "formation_energy_eV_per_atom": -1.499, "structure_is_from": "the Materials Project"}], "energy_above_that_mixture_meV_per_atom": -9}, "notes_on_the_results": {"notes": ["The states at the Fermi level are averaged over about 0.1 eV. Its bands overlap so little that this average may be what gives it most of them, so they and the Sommerfeld coefficient are only rough.", "Through its 6 O, Rh shares edges with 2 Rh, and corners with 8 Sb. Through its 6 O, Sb shares edges with 2 Sb, and corners with 8 Rh.", "The crystal lies 34 meV per atom above another structure of this formula, one from the Materials Project in space group I4_1md. That structure has a formation energy of −1.304 eV per atom and 11.2 Å³ per atom, and is listed with 12 atoms in its primitive cell. On its own mesh of k-points, that structure's gap is 0.8 eV in r²SCAN (a full calculation, which looks between those k-points, may find it up to 1 eV narrower, or closed).", "No lower state came from starting with parallel or opposed spins.", "Any gap is under 0.05 eV, as the valence and conduction bands touch or nearly do.", "Its bands, in r²SCAN, touch or overlap only slightly, and that functional can close a real gap."]}, "run_times": {"relaxation_and_ground_state": ["The learned potential PET-MAD, first guess at the structure, which DFT may not use (6 atoms): 18 s on 4 vCPUs (AMD EPYC).", "r²SCAN single point, 12 runs: from 6 s (6 atoms, 300 k-points, light settings) to 13 s (6 atoms, 1,296 k-points) on 4 vCPUs (Intel Xeon), summing to 1.9 min.", "r²SCAN single point (12 atoms, 192 k-points, spin-polarised, light settings): 8 s on 16 vCPUs (Intel Xeon).", "r²SCAN relaxation (6 atoms, 512 k-points, 6 steps): 17 s on 4 vCPUs (Intel Xeon).", "r²SCAN single point with band energies, 2 runs (6 atoms, 700 k-points): 14 s (bands at 1,615 k-points) and 15 s (bands at 473 k-points) on 16 vCPUs (Intel Xeon).", "r²SCAN single point with band energies, 2 runs (6 atoms, 700 k-points): 14 s (bands at 54 k-points) and 14 s (bands at 25 k-points) on 4 vCPUs (Intel Xeon).", "r²SCAN single point with density of states (6 atoms, 441 k-points, 3,528-point k-mesh for the density of states): 24 s on 4 vCPUs (Intel Xeon).", "r²SCAN+SOC single point with density of states (6 atoms, 441 k-points, 3,528-point k-mesh for the density of states): 41 s on 16 vCPUs (Intel Xeon).", "r²SCAN+SOC single point with band energies, 2 runs (6 atoms, 441 k-points): 8 s (bands at 12 k-points) and 9 s (with a search for the band edges over many further k-points) on 16 vCPUs.", "Together these used 39 vCPU-minutes."]}}